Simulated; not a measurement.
{"formula": "Nd3MoO7", "space_group": "P2_12_12_1", "property": "magnetic ground state among collinear orders", "method": {"name": "r²SCAN+U (U = 2.7 eV on Mo)", "program": "our DFT code", "known_error": "On oxides and halides with a U in our tests, it told rightly whether a magnet has a net moment or is an antiferromagnet in 158 of 184, missed measured ordered moments by 0.3 μB on average, and gave an order to 10 of 11 that really have none. Its competing phases and elements may have used any of our builds. Put on one zero, their energies agreed within 0.13 meV per atom in nine of ten, but about one magnetic run in fifty ended in another state."}, "notes": ["The moments are spins alone, and a site's is that within a sphere whose radius is about 0.4 of its atom's shortest bond. That holds only a third to three quarters of a 4d or 5d ion's spin.", "A label such as O4 counts that element's sites, in the structure's order.", "Nd is calculated as trivalent, with its 4f electrons held in the core, so their moment and levels are left out. Its PAW file is pslibrary's, regenerated with an added f projector that was set by agreement with VASP.", "The gap in r²SCAN+U may be too narrow, but a U on Mo or W can also open a gap in a crystal that is really a metal.", "A U can give moments to a compound with one d electron that really has none, as it does the metal SrVO₃, and VO₂, whose ions really pair."], "caution": "Some of these results are doubtful; see the notes after them.", "values": {"magnetic_order_without_4f_moments": "antiferromagnetic", "kind_of_order_is_decided_in_this_method": true, "net_moment_without_4f_moments_μB_per_formula_unit": 0.0, "site_moments_without_4f_moments_μB": {"Mo": [0.49, -0.49], "O4": [0.04, -0.04], "O5": [0.03, -0.03]}, "list_of_orders": [{"order": "the ground state's order (spins opposed in all of the Mo–Mo pairs at 3.80 Å and all at 6.60 Å)", "energy_meV_per_magnetic_atom": -14.7}, {"order": "spins opposed in all of the Mo–Mo pairs at 3.80 Å and half at 6.60 Å", "energy_meV_per_magnetic_atom": -14.4}, {"order": "spins opposed in all of the Mo–Mo pairs at 3.80 Å and none at 6.60 Å", "energy_meV_per_magnetic_atom": -14.1}, {"order": "spins opposed in half of the Mo–Mo pairs at 3.80 Å and none at 6.60 Å", "energy_meV_per_magnetic_atom": -6.8}, {"order": "parallel spins", "energy_meV_per_magnetic_atom": 0}]}, "structure": {"cell": {"a": 7.596, "b": 7.631, "c": 10.868}, "sites": [["Nd", "4a", 0.0047, 0.0414, 0.2838], ["Nd", "4a", 0.0037, 0.5559, 0.7703], ["Nd", "4a", 0.237, 0.2096, 0.0048], ["Mo", "4a", 0.2497, 0.2541, 0.4996], ["O", "4a", 0.001, 0.2876, 0.8676], ["O", "4a", 0.005, 0.6656, 0.9938], ["O", "4a", 0.0153, 0.7555, 0.3673], ["O", "4a", 0.196, 0.3752, 0.3572], ["O", "4a", 0.2157, 0.4392, 0.6229], ["O", "4a", 0.2135, 0.9273, 0.1226], ["O", "4a", 0.2106, 0.9604, 0.8778]], "relaxed_in": "r²SCAN+U (U = 2.7 eV on Mo)", "starting_structure": "a calculated one from the Materials Project"}, "ground_state": {"method": "r²SCAN+U", "program": "our DFT code", "energy_above_hull_meV_per_atom": 0}, "notes_on_the_results": {"notes": ["By their coarse meshes of k-points, the list's energies can be several meV off.", "Spins are opposed in all of the Mo–Mo pairs at 3.80 Å. The spins form alternating (101) layers, 3.1 Å apart. The pairs that O bridges at over 140° are Mo–O–Mo at 3.80 Å (142°), all opposed.", "This is the lowest state found from 19 collinear starts. The list's distances and energies, per Mo, are from rougher runs with fewer k-points, on one structure close to the final one. With the two compared states relaxed and with the full k-points, this state lies 6.3 meV per Mo below parallel spins. The list leaves out further states, from +0.3 up.", "The electrons with a U may settle in several states, and this is the lowest that a search found in this cell."]}}